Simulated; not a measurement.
{"formula": "Ba2Ca2BiSbS", "space_group": "I4mm", "property": "Seebeck coefficient against doping and temperature", "of": {"carriers": "electrons"}, "method": {"name": "Boltzmann equation at a constant relaxation time, on r²SCAN's bands with spin–orbit coupling and without rVV10", "program": "The DFT code and BoltzTraP2 26.3.1", "known_error": "In our tests on 18 doped crystals with gaps under 1 eV in r²SCAN, it missed 76 measured coefficients by 24 μV/K in the median, and nine in ten by under 100. Our checks add no k-points between the lines that a note describes, so a value can occasionally be off by several times what they show, above all where many bands cross near an edge, as in a supercell."}, "notes": ["The undoped values hang on the gap, and the coefficient above all on the assumption that electrons and holes have the same relaxation time. At 300 K they hold only for a perfect crystal, since a real one's defects can outnumber so few carriers.", "Each mass is that of one parabolic band with as many electrons and the same conductivity or Seebeck coefficient. Those are of the electrons alone, and count the undoped crystal's own among them.", "The values without an axis are for grains of all orientations side by side.", "While one sign of carrier conducts, the coefficient depends on how the relaxation time changes with energy, and not on its length. The second set of values has scattering in proportion to the density of states, which in doped crystals missed measurements by more, nearly always falling short, and sometimes had the wrong sign.", "Doping only moves the Fermi level in the static crystal's bands, which is crude at 10²¹ per cm³. Phonon drag and polarons are left out, and whether the crystal can be so doped or so heated isn't calculated.", "The remaining notes are on the crystal's structure and ground state.", "The ground state's two gaps alone don't show whether spin–orbit coupling has inverted the bands.", "Without spin–orbit coupling, the gap in r²SCAN+rVV10 of a compound of Pb, Bi or Po can be far wider than the real one, as it is in PbTe and Bi₂Te₃.", "With spin–orbit coupling a gap in r²SCAN+rVV10 is usually too narrow, unless the bands are inverted, so it needn't be nearer the real one than the gap without."], "caution": "Some of these results are doubtful; see the notes after them.", "structure": {"cell": {"a": 5.241, "c": 18.062}, "sites": [["Ba", "2a", 0, 0, 0], ["Ba", "2a", 0, 0, 0.3472], ["Ca", "4b", 0, 0.5, 0.1715], ["Bi", "2a", 0, 0, 0.8003], ["Sb", "2a", 0, 0, 0.5471], ["S", "2a", 0, 0, 0.1733]], "relaxed_in": "r²SCAN+rVV10", "starting_structure": "a calculated one from the Open Quantum Materials Database"}, "values": {"net_doping_per_cm3": [1e+18, 1e+19, 1e+20, 1e+21], "seebeck_coefficient_microvolt_per_K": {"300 K": [-339, -159, -52, null], "600 K": [-347, -249, -101, null], "900 K": [-88, -258, -146, null]}, "seebeck_coefficient_with_scattering_by_density_of_states_microvolt_per_K": {"300 K": [-282, -106, -6, null], "600 K": [-326, -180, -35, null], "900 K": [-171, -208, -69, null]}, "seebeck_coefficient_by_axis_microvolt_per_K": {"a": {"300 K": [-339, -159, -54, null], "600 K": [-347, -250, -104, null], "900 K": [-93, -261, -148, null]}, "c": {"300 K": [-343, -161, -18, null], "600 K": [-360, -227, -41, null], "900 K": [-12, -214, -106, null]}}, "conductivity_over_relaxation_time_1e18_per_ohm_m_s": {"300 K": [0.11, 1.1, 7.4, null], "600 K": [0.11, 0.89, 6.7, null], "900 K": [0.42, 0.84, 6.0, null]}, "conductivity_over_relaxation_time_by_axis_1e18_per_ohm_m_s": {"a": {"300 K": [0.16, 1.5, 10, null], "600 K": [0.16, 1.3, 9.7, null], "900 K": [0.59, 1.2, 8.6, null]}, "c": {"300 K": [0.022, 0.21, 1.2, null], "600 K": [0.02, 0.16, 0.94, null], "900 K": [0.069, 0.13, 0.75, null]}}, "undoped_seebeck_coefficient_microvolt_per_K": {"300 K": -3, "600 K": -30, "900 K": -34}, "undoped_seebeck_coefficient_with_scattering_by_density_of_states_microvolt_per_K": {"300 K": -294, "600 K": -194, "900 K": -144}, "undoped_seebeck_coefficient_by_axis_microvolt_per_K": {"a": {"300 K": 21, "600 K": -24, "900 K": -39}, "c": {"300 K": -598, "600 K": -131, "900 K": 48}}, "undoped_conductivity_over_relaxation_time_1e18_per_ohm_m_s": {"300 K": 0.00037, "600 K": 0.06, "900 K": 0.4}, "undoped_conductivity_over_relaxation_time_by_axis_1e18_per_ohm_m_s": {"a": {"300 K": 0.00053, "600 K": 0.085, "900 K": 0.57}, "c": {"300 K": 4.3e-05, "600 K": 0.0088, "900 K": 0.067}}, "undoped_carriers_of_each_sign_per_cm3": {"300 K": 1700000000000000.0, "600 K": 3.6e+17, "900 K": 3e+18}, "fermi_level_above_the_conduction_band_bottom_eV": {"300 K": [-0.04, 0.04, 0.2, null], "600 K": [-0.13, -0.01, 0.18, null], "900 K": [-0.17, -0.08, 0.14, null]}, "conductivity_mass_in_electron_masses": {"300 K": [0.25, 0.27, 0.38, null], "600 K": [0.3, 0.32, 0.42, null], "900 K": [0.38, 0.38, 0.47, null]}, "seebeck_mass_in_electron_masses": {"300 K": [0.3, 0.31, 0.38, null], "600 K": [0.33, 0.34, 0.39, null], "900 K": [0.37, 0.38, 0.42, null]}, "highest_power_factor_over_relaxation_time_1e10_W_per_m_K2_s": {"300 K": 2.7, "600 K": 7.3, "900 K": 15}, "doping_at_that_power_factor_per_cm3": {"300 K": 1e+19, "600 K": 5e+19, "900 K": 9e+20}, "seebeck_coefficient_at_that_power_factor_microvolt_per_K": {"300 K": -139, "600 K": -138, "900 K": -75}, "with_a_coefficient_of_at_least_100_microvolt_per_K": {"highest_power_factor_over_relaxation_time_1e10_W_per_m_K2_s": {"900 K": 13}, "doping_at_that_power_factor_per_cm3": {"900 K": 1e+20}, "seebeck_coefficient_at_that_power_factor_microvolt_per_K": {"900 K": -137}}, "gap_of_these_bands_eV": 0.42}, "ground_state": {"method": "r²SCAN+rVV10", "program": "dft", "energy_above_hull_meV_per_atom": 0, "magnetic_order": "none"}, "notes_on_the_results": {"notes": ["The undoped crystal's own electrons and holes change the coefficient by 10 μV/K or more up to 10¹⁸ per cm³ at 600 K and up to 10¹⁹ at 900 K, and the second set's often at heavier doping and lower temperature too. Those values hang on the gap, and on giving electrons and holes the same relaxation time. r²SCAN usually makes a gap too narrow. HSE06 gives these bands a gap of 0.56 eV.", "The bands have a gap of 0.42 eV, against a gap of 0.83 eV without spin–orbit coupling.", "Within 0.3 eV of their bottom, the conduction bands have minima at the zone-boundary point k = (0, 0, 1) (one valley). Here k is in the reciprocal axes of the conventional cell. Valleys with a barrier of under 15 meV between them count as one. Where two bands cross, the interpolation can make the crossing look like a valley.", "The sums count the calculated bands' states within 1.2 eV of the band edges, with BoltzTraP2's limit on the Fermi function's argument (fd._FD_XMAX) set to 60. For the second set, our script finds the mean squared velocity at each energy in bins of 0.005 meV, on up to eight randomly shifted k-meshes.", "BoltzTraP2 interpolated the bands from 176 k-points that symmetry leaves distinct, and misses further points near the edges by about 1 meV. The crystal's lattice planes lie up to 9.0 Å apart, so each k-point near a band edge was put on a line of 12 across the zone, at right angles to those planes. As a check, the sums were repeated with lines of half as many, and with a Fourier series that is smoother from one line to the next, each time with other random shifts. That changes the given tables of Seebeck coefficients and conductivities by 2% or less, with a coefficient's size taken as at least 86 μV/K and at most 500.", "A null Seebeck coefficient at one doping is where the Fermi level would lie over 0.5 eV beyond the gap, which wasn't calculated.", "The highest power factor is sought among the dopings of 10¹⁷ to 10²¹ per cm³ that give the coefficient the carriers' own sign, and leave the Fermi level within 0.5 eV of the gap. At 900 K it is still rising at one of those limits. At 900 K its coefficient is under 100 μV/K in size, so the carriers' own conduction of heat would leave a poor thermoelectric."]}, "run_times": {"this_property": ["r²SCAN single point, 2 runs (7 atoms): 7 s (36 k-points) and 15 s (147 k-points) on 4 vCPUs (AMD EPYC).", "r²SCAN single point with band energies, 2 runs (7 atoms, 100 k-points): 15 s (bands at 10 k-points) and 25 s (bands at 61 k-points) on 4 vCPUs (AMD EPYC).", "r²SCAN+SOC single point with band energies, 4 runs (7 atoms, 72 k-points): from 11 s (bands at 35 k-points) to 21 s (bands at 43 k-points) on 16 vCPUs (AMD EPYC), summing to 60 s.", "r²SCAN+SOC single point with band energies (7 atoms, 72 k-points, bands at 89 k-points): 2.7 min on 4 vCPUs (Intel Xeon).", "BoltzTraP2, band interpolation and Boltzmann transport, 3 runs (7 atoms, 18 bands): from 32 s to 39 s (both of those: 176 irreducible k-points) on 4 vCPUs (AMD EPYC), summing to 1.8 min.", "BoltzTraP2, band interpolation and search for valleys (7 atoms, 18 bands, 93 irreducible k-points): 4 s on 4 vCPUs (Intel Xeon).", "Together these used 38 vCPU-minutes."]}}